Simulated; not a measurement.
{"material": "amorphous Al₆₇Si₁₇La₁₆ oxide", "nominal_atomic_percent": {"Al": 25.92, "La": 6.19, "O": 61.32, "Si": 6.58}, "how_its_cells_were_made": "The learned potential PET-MAD-S 1.6 cooled 6 melts of about 100 atoms (starting temperature 3200 to 3800 K) at 71 to 83 K/ps, with its pressure corrected to DFT's, to 45% of their starting temperature, and then to 300 K in a few ps. VASP, in r²SCAN+rVV10 without spin, then relaxed each glass's atoms and volume at 0 K. Springs kept the hot anions from pairing. So fast a quench leaves more disorder than a real glass has, and the composition may really crystallise or unmix.", "cells": 6, "density": {"method": "The volume that VASP's r²SCAN+rVV10 gave after the learned potential's quench.", "known_error": "It was 4% from the measured density (root mean square) in 45 oxide glasses and dense films.", "g_per_cm3": 3.68}, "thermal_conductivity": {"method": "Calculated by the harmonic theory of Allen and Feldman, in r²SCAN+rVV10 without spin, by our plane-wave PAW DFT code. That relaxed each cell's atoms again at its volume, to 0.003 eV/Å, and found its force constants by perturbation theory, at 500 eV and Γ. They were interpolated to 4×4×4 wavevectors, with the long-ranged forces of the Born charges. A mode's diffusivity sums its couplings to the others by the heat flux, and we gave that sum's delta function a Gaussian's standard deviation of 1.4 meV, which is four spacings of the lower half of the modes. The modes have Bose–Einstein statistics, and the structure is frozen at every temperature. Anharmonicity, the long free paths of sound waves, any electrons' heat and a film's interfaces are left out.", "known_error": "It usually reads low, and it failed its check on films. For about 55 bulk oxide glasses at room temperature, it gave a median 0.8 of the measured value, and 0.65 to 1.1 for eight in ten. About a quarter of those were measured as diffusivities, which we multiplied by our own heat capacities. For 19 oxide and nitride films the median was 0.8 too, but that range was 0.5 to 1.6, and it predicted the changes between one laboratory's films no better than assuming none. In–Zn and In–Ga–Zn oxides read 0.45 to 0.75, and no oxide of Hf or Zr could be checked. Other temperatures are nearly unchecked, and the cold values can be much lower still, as Si₃N₄'s was at 100 K.", "numerical_tests": "In tests on three to fourteen oxide cells each, other k-points, a higher cutoff or HSE06 moved the value at 300 K by under 2%. Twice the atoms moved Al₂O₃'s by 2%, and SiO₂'s by −1 ± 8%. VASP's force constants, with our own sum, agreed within 3% in two cells.", "at_300_k_w_per_m_k": 1.01, "its_standard_error_over_the_cells": 0.02, "by_cell_at_300_k_w_per_m_k": {"1": 1.0, "2": 1.06, "3": 1.04, "4": 0.946, "5": 0.983, "6": 1.01}, "thermal_diffusivity_at_300_k_mm2_per_s": 0.452, "by_temperature_w_per_m_k": {"100 K": 0.429, "150 K": 0.644, "200 K": 0.804, "250 K": 0.921, "300 K": 1.01, "400 K": 1.12, "500 K": 1.18, "600 K": 1.22}}, "minimum_thermal_conductivity": {"method": "Cahill and Pohl's formula, for comparison, with the speeds of sound from Voigt's averages of VASP's r²SCAN+rVV10 elastic constants. For those a learned potential proposed how the ions follow a strain.", "known_error": "For about 75 oxides and nitrides, the value at 300 K was a median 1.0 times the measured one, and 0.7 to 1.6 for eight in ten. Such cells' Young's moduli average about a fifth under the measured ones, so the speeds are probably a tenth low.", "longitudinal_and_transverse_speeds_km_per_s": [6.26, 3.43], "at_300_k_w_per_m_k": 1.2, "at_high_temperature_w_per_m_k": 1.4}, "thermodynamics": {"method": "Our harmonic sums over the same r²SCAN+rVV10 modes of our DFT code, at constant volume.", "known_error": "They weren't checked against measurements. They leave out anharmonicity, expansion, the glass transition and the configurational entropy.", "heat_capacity_j_per_g_k": {"100 K": 0.21, "150 K": 0.338, "200 K": 0.447, "250 K": 0.535, "300 K": 0.606, "400 K": 0.704, "500 K": 0.765, "600 K": 0.804}, "vibrational_entropy_at_300_k_j_per_k_and_mole_of_atoms": 15.4, "zero_point_energy_mev_per_atom": 87.5}, "vibrations": {"method": "Our sums over the same harmonic r²SCAN+rVV10 modes and Allen–Feldman diffusivities of our DFT code, with the cells pooled. A participation ratio is 1 where all atoms share a mode's energy equally.", "known_error": "They weren't checked against measurements. In four cells of various glasses, VASP's wavenumbers agreed within about 5 cm⁻¹ (root mean square). So small a cell describes the lowest band poorly, and overstates a localised mode's participation ratio.", "columns": ["per cent of the modes", "their mean diffusivity in mm²/s", "per cent of the conductivity at 300 K", "their mean participation ratio at Γ", "per cent of the infrared intensity at Γ, by the Born charges of every cell"], "by_wavenumber_per_cm": {"0 to 100": [5.6, 0.679, 12.6, 0.14, 0.9], "100 to 200": [13.0, 0.54, 22.5, 0.39, 3.5], "200 to 300": [14.5, 0.521, 22.5, 0.48, 4.8], "300 to 400": [13.7, 0.474, 17.3, 0.47, 9.4], "400 to 500": [11.7, 0.407, 11.1, 0.44, 11.6], "500 to 600": [9.4, 0.321, 5.9, 0.38, 11.2], "600 to 700": [9.6, 0.275, 4.2, 0.31, 14.8], "700 to 800": [7.1, 0.222, 2.0, 0.23, 13.9], "800 to 900": [6.5, 0.185, 1.2, 0.14, 12.6], "900 to 1000": [5.0, 0.158, 0.6, 0.1, 9.1], "1000 to 1100": [2.8, 0.127, 0.2, 0.07, 5.7], "1100 to 1200": [0.9, 0.106, 0.0, 0.04, 2.4], "1200 to 1300": [0.1, 0.017, 0.0, 0.02, 0.2]}}, "dielectric_response": {"method": "Perturbation theory in r²SCAN+rVV10 by our DFT code, on a shifted 2×2×2 mesh, with the ions' part from the harmonic modes at Γ. One soft mode can dominate that part in a cell, so these are medians over every cell.", "known_error": "These weren't themselves checked against measurements. In 356 oxide cells both constants were a median 2% above those of a method in VASP, whose static constant erred by about 25% against measured oxides. That one was 1.6 to 1.8 times too high for five of nine films with much La or Zr, and only 0.4 to 0.6 of the four highest measured constants, those of Nb₂O₅, SrTa₂O₆, LaLuO₃ and a bismuth borate.", "electronic_dielectric_constant": 2.95, "static_dielectric_constant": 10.1, "mean_born_charges_e": {"Al": 2.73, "La": 3.95, "O": -1.89, "Si": 3.14}}, "run_times": ["r²SCAN+rVV10 relaxation, perturbation theory with a field and Allen–Feldman sums in our DFT code, 6 runs (98 to 101 atoms): 314 to 462 s each on 16 vCPUs (AMD EPYC)."]}